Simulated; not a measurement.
{"formula": "LiBeN", "space_group": "P2_1/c", "property": "point defect", "of": {"defect": "interstitial Li"}, "method": {"name": "r²SCAN supercell at one k-point, searched from several starting structures in PBEsol, corrected for its size, and set against HSE06's band edges", "program": "VASP 6.6.1, with our DFT code for the band edges and the permittivity, and pydefect 0.10.1 for the correction"}, "notes": ["Charges from +1 to −1 were calculated, in a supercell of 96 atoms whose images lie 9.8 Å apart. There, at one mean-value k-point, away from Γ, VASP relaxed six defect structures with PBEsol, and then, with r²SCAN, the best at each charge that the defect held. A relaxation stops, often at its first step in the second functional, once it is predicted to gain under 4 meV more in the first or 8 meV in the second, and that gain is counted. One that runs out of steps may have up to 50 meV left. The size correction (after Kumagai and Oba) uses a static permittivity of 7.2 to 10.4 by axis.", "Aligned by the mean electrostatic potential, HSE06's valence-band top lies 0.66 eV below r²SCAN's, and its conduction-band bottom 0.01 eV below r²SCAN's, whose gap is 3.25 eV with the supercell's settings. Unless it is said below, a deep level stays put while those edges move, so its depth changes by that edge's shift.", "Only its likeliest places were calculated, so a lower one may have been missed. Only the nearest neighbours are listed, so longer bonds may be left out. HSE06 often makes so wide a gap too narrow, by a few tenths of an eV or, in the widest, by over 2 eV, so levels may lie further from one edge or both than is given, and one just inside the true gap may be missed. The edges' error also passes into the formation energies of charged states, and of those with a shallow or localised carrier.", "The remaining notes are on the crystal's structure and ground state.", "The gap in r²SCAN is typically 20 to 30% too narrow, by our tests."], "caution": "Some of these results are doubtful; see the notes after them.", "structure": {"cell": {"a": 4.518, "b": 4.722, "c": 5.777, "beta": 125.09}, "sites": [["Li", "4e", 0.1763, 0.042, 0.4119], ["Be", "4e", 0.4189, 0.6073, 0.6071], ["N", "4e", 0.3482, 0.6958, 0.3001]], "relaxed_in": "r²SCAN", "starting_structure": "a measured one from the Crystallography Open Database"}, "values": {"host_band_gap_eV": 3.9, "stable_charges": [1, 0], "further_charges_may_be_stable": true, "transition_levels": [{"charges": "+1/0", "above_valence_band_eV": null, "below_conduction_band_eV": null}], "formation_energy_with_fermi_level_at_valence_band_top_eV": {"+1": -1.09, "0": null}, "formation_energy_with_fermi_level_in_mid_gap_eV": 0.86, "growth_for_these_energies": {"favours_the_defect": "most", "chemical_potentials_from_elements_at_0_K_eV": {"Li": 0.0}, "in_equilibrium_with": ["elemental Li"]}, "opposite_growth": {"chemical_potentials_from_elements_at_0_K_eV": {"Li": -0.62}, "in_equilibrium_with": ["N₂ gas at 1000 K and 1 bar", "solid Be₃N₂ from the Materials Project"], "adds_to_formation_energy_eV": 0.62}}, "ground_state": {"method": "r²SCAN", "program": "our DFT code", "energy_above_hull_meV_per_atom": 0, "magnetic_order": "none"}, "notes_on_the_results": {"notes": ["The level (+1/0) isn't settled: at a charge of 0, the search for a trapped electron found only one that has at most a quarter of its orbital on any one atom, and whose depth this method can't give. Such a carrier can still be a small polaron that one atom shares with its neighbours. By r²SCAN or r²SCAN+rVV10, with the self-interaction taken out, most that we examined had over two thirds of their orbital on seven atoms. It isn't known whether the defect can turn negative.", "At a charge of +1, it has 3 Be at 2.01 to 2.38 Å, 4 N at 2.04 to 2.40 Å and 4 Li at 2.07 to 2.54 Å.", "These further numbers aren't settled. At a charge of 0 the search for a trapped electron found one that is bound by 0.52 eV, but only 19% of it lies on its leading atom. The distortion that traps the electron costs 1.12 eV, so that its light would peak at 2.25 eV.", "These numbers aren't settled, and are only for information. With the Fermi level at the valence-band top, the formation energy came out at 2.71 eV or less at a charge of 0. A bound isn't a run's energy, but that of the next charge with a weakly bound carrier added.", "N₂ is taken as no richer than at 1000 K and 1 bar, and all else is at 0 K. With the Fermi level less than 1.09 eV above the valence-band top its energy is below zero, so it would form until it had pushed the Fermi level back.", "The remaining notes are on the crystal's structure and ground state.", "Only estimates put some other structures of this formula higher, so one may still be lower. They rest partly on a stored DFT result in our DFT code's r²SCAN+rVV10, shifted by a fit to the scale of our DFT code's r²SCAN, and partly on structures that a learned potential relaxed, and DFT didn't."], "on_the_method": {"known_error": "This sort of defect wasn't checked systematically, but donors' levels deeper than 0.1 eV were 0.4 eV from measured ones on average, and anion vacancies' 0.6 eV; formation energies were 0.5 eV off for Schottky and Frenkel pairs, nearly all in halides, and a like calculation of neutral oxygen vacancies was 0.8 eV off."}}, "run_times": {"this_property": ["Our DFT code, r²SCAN single point (12 atoms, 90 k-points): 7 s on 4 vCPUs (AMD EPYC).", "Our DFT code, HSE06 single point with band energies (12 atoms, 48 k-points, bands at 1 k-point): 16 s on 16 vCPUs (AMD EPYC).", "Our DFT code, r²SCAN single point with band energies (12 atoms, 180 k-points, bands at 4 k-points): 7 s on 4 vCPUs (AMD EPYC).", "Our DFT code, r²SCAN DFPT Γ-point phonons, permittivity and Born charges with their ground state (12 atoms, 90 k-points, further k-points of its own for the field's response): 19 s on 16 vCPUs (AMD EPYC).", "pydefect, finite-size charge corrections, 9 runs: 2 to 4 s each on 4 vCPUs (AMD EPYC), summing to 28 s.", "Its runs, timed or not, include those on the perfect crystal, and any on an element, but not those behind its hull of competing phases."]}}